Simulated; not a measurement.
{"formula": "Y2IrAuC", "space_group": "P4/mmm", "property": "Bader charges", "method": {"name": "r²SCAN, with Bader's analysis of the density", "program": "our DFT code", "known_error": "In our tests on over 100 crystals, our DFT code's and VASP's mean charges of an element differed by 0.01 e in the median, and by about 0.3 e at most, in perchlorates, where our DFT code's match a calculation with all the electrons."}, "notes": ["A Bader charge is not an oxidation state: in a salt it's usually smaller, and in an alloy it also counts how the atoms share the space.", "Our own script averages the atoms' charges, and gives any maximum of the density on a bond between two like atoms of a non-metal or metalloid to those atoms.", "Electrons between the atoms, as in an electride, count as an atom's unless the density has a maximum there.", "The values leave out spin–orbit coupling."], "values": {"mean_charges_e": {"Y": 1.83, "Ir": -0.71, "Au": -1.49, "C": -1.45}, "mean_basin_volumes_Å3": {"Y": 14.8, "Ir": 24.2, "Au": 30.5, "C": 11.8}}, "structure": {"cell": {"a": 5.007, "c": 3.836}, "sites": [["Y", "2e", 0, 0.5, 0.5], ["Ir", "1a", 0, 0, 0], ["Au", "1c", 0.5, 0.5, 0], ["C", "1b", 0, 0, 0.5]], "relaxed_in": "r²SCAN", "starting_structure": "a calculated one from the Open Quantum Materials Database"}, "ground_state": {"method": "r²SCAN", "program": "our DFT code", "energy_above_hull_meV_per_atom": 0, "magnetic_order": "none"}, "run_times": {"this_property": ["Our DFT code, r²SCAN single point with Bader charges (5 atoms, 882 k-points): 12 s on 4 vCPUs (AMD EPYC)."]}}